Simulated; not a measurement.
{"formula": "Tl3BSe3", "space_group": "P2_1/m", "property": "point defect", "of": {"defect": "B vacancy"}, "method": {"name": "HSE06 supercell at one k-point, with the atoms held where r²SCAN+rVV10 left them after a search in PBEsol, and corrected for its size", "program": "VASP 6.6.1, with our DFT code for the band gap and the permittivities, our DFT code for the step to the valence-band top, and pydefect 0.10.1 for the correction", "known_error": "This sort of defect wasn't checked systematically, but donors' levels deeper than 0.1 eV were 0.3 eV from measured ones on average, and anion vacancies' 0.5 eV. Any check of this hybrid's levels against measurement, here or in the notes, used r²SCAN's step from the supercell's highest filled level to the valence-band top. None was repeated with the hybrid's own step, which is used here. That step is calculated in our DFT code, and is taken to be the same in VASP."}, "notes": ["Charges from +1 to −3 were calculated, in a supercell of 56 atoms whose images lie 12.2 Å apart. There, at one mean-value k-point, away from Γ, VASP relaxed 25 defect structures with PBEsol, and then, with r²SCAN+rVV10, the best at each charge that the defect held. A relaxation stops, often at its first step in the second functional, once it is predicted to gain under 4 meV more in the first or 8 meV in the second, and that gain is counted. One that runs out of steps may have up to 50 meV left. The size correction (after Kumagai and Oba) uses a static permittivity of 22 to 32 by axis.", "At a charge of −1 or above, the vacancy's holes can bond the anions around it in many ways. So further starting structures brought those anions together, or moved one towards the empty site. The most promising new structures, if any, were also relaxed in r²SCAN+rVV10, and count where it finds them clearly lower. A still lower one isn't ruled out.", "Only the nearest neighbours are listed, so longer bonds may be left out.", "The remaining notes are on the crystal's structure and ground state.", "Without spin–orbit coupling, a narrow gap in r²SCAN+rVV10 of a compound of Sb, Te, Hg or Tl can be too wide as well as too narrow.", "With spin–orbit coupling a gap in r²SCAN+rVV10 is usually too narrow, so it needn't be nearer the real one than the gap without."], "caution": "Some of these results are doubtful; see the notes after them.", "values": {"host_band_gap_eV": 1.23, "stable_charges": null, "transition_levels": [{"charges": "+1/-1", "above_valence_band_eV": null, "below_conduction_band_eV": null}, {"charges": "-1/-3", "above_valence_band_eV": 0.72, "below_conduction_band_eV": 0.51}]}, "structure": {"cell": {"a": 5.546, "b": 10.098, "c": 6.832, "beta": 97.01}, "sites": [["Tl", "2e", 0.1921, 0.25, 0.0201], ["Tl", "4f", 0.2679, 0.5571, 0.6672], ["B", "2e", 0.6071, 0.25, 0.7389], ["Se", "2e", 0.3106, 0.25, 0.5519], ["Se", "4f", 0.2456, 0.5822, 0.1669]], "relaxed_in": "r²SCAN+rVV10", "starting_structure": "a measured one from the Crystallography Open Database"}, "ground_state": {"method": "r²SCAN+rVV10", "program": "our DFT code", "energy_above_hull_meV_per_atom": 0, "magnetic_order": "none"}, "notes_on_the_results": {"notes": ["VASP then ran HSE06 on four of the defect's structures and on the perfect cell, with the atoms held. Those are the states that were stable in r²SCAN or might become so. The valence-band top is the perfect cell's highest level, moved by HSE06's own step from its k-point to the true top, and the gap of 1.2 eV is HSE06's by our DFT code. These values leave out spin–orbit coupling, which narrows the ground state's gap by 0.14 eV. The step from the perfect cell's highest filled level to the valence-band top is 0.36 eV, by two HSE06 runs in our DFT code on r²SCAN+rVV10's structures: the perfect supercell at its one k-point, and the crystal's own cell on a k-mesh. Having only one k-point shifts that level, usually downwards through the exact exchange, and counting the step from it cancels that error.", "A hybrid can put a charge's structures and spins in another order than r²SCAN+rVV10 does, and tends to favour bonds between anions. So any other one that r²SCAN+rVV10 had relaxed was to be repeated too, if by r²SCAN+rVV10's differences of energy it would come within 0.2 eV of being stable in HSE06, within 0.5 eV at a charge that HSE06 hadn't yet run, or within 0.8 eV where it has more such bonds than r²SCAN+rVV10's choice. That added two runs, at a charge of +1 and 0, but none of them changes the stable states. One further state at a charge of 0 was left out, since r²SCAN+rVV10 holds its carriers only loosely. It may be stable all the same.", "As the Fermi level rises through the gap, the defect's charge seems to go from +1 to −1, then −3. (+1/−1) isn't settled: at a charge of 0, its hole might trap itself in so polar a crystal, and no distortion that would trap it was calculated. Whatever that state's energy, the charges +1 and −1 cross 0.43 eV above the valence-band top and 0.80 eV below the conduction-band bottom, so the acceptor level is at least that deep. The charge of +1 may not be stable at all, since the state at a charge of 0 may lie lower. (−1/−3) lies 0.72 eV above the valence-band top and 0.51 eV below the conduction-band bottom. It takes more than one electron at once (negative U), and there the charge −2 lies 0.50 eV higher.", "Counting from the valence-band top, the study from r²SCAN+rVV10's energies, in the same gap, has (+1/−1) unsettled at 0.32 eV; (−1/−3) at 0.62 eV.", "At a charge of −3, one Tl atom nearby moves 1.1 Å towards the site, and then has 5 Se at 3.07 to 3.62 Å and 2 Tl at 3.58 Å. At a charge of −1, its 3 nearest Se (at first 1.96 Å away) move by up to 0.6 Å outwards and 0.3 Å inwards, and two Se have formed a bond of 2.42 Å. At a charge of +1, one Se atom nearby moves 1.4 Å towards the site, and then has 2 Se at 2.38 Å."]}, "run_times": {"this_property": ["Our DFT code, r²SCAN single point (14 atoms, 24 k-points): 13 s on 4 vCPUs (AMD EPYC).", "Our DFT code, r²SCAN single point (14 atoms, 108 k-points): 11 s on 16 vCPUs (AMD EPYC).", "Our DFT code, r²SCAN single point with band energies, 3 runs (14 atoms, 24 k-points): from 10 s (bands at 57 k-points) to 13 s (bands at 78 k-points) on 16 vCPUs (AMD EPYC), summing to 33 s.", "Our DFT code, HSE06 single point with band energies (14 atoms, 40 k-points, bands at 5 k-points): 4.2 min on 16 vCPUs (AMD EPYC).", "Our DFT code, r²SCAN single point with band energies (14 atoms, 72 k-points, bands at 4 k-points): 17 s on 4 vCPUs (AMD EPYC).", "Our DFT code, r²SCAN DFPT Γ-point phonons, permittivity and Born charges with their ground state (14 atoms, 60 k-points, further k-points of its own for the field's response): 2.7 min on 16 vCPUs (AMD EPYC).", "pydefect, finite-size charge corrections, 34 runs: 2 to 5 s each on 4 vCPUs, summing to 91 s.", "Our DFT code, HSE06 single point of the perfect supercell for the step to the valence-band top (56 atoms, 1 k-point): 49 s on 16 vCPUs (Intel Xeon).", "Our DFT code, HSE06 single point with band edges for the step to the valence-band top (14 atoms, 60 k-points): 72 s on 16 vCPUs (Intel Xeon).", "Its runs, timed or not, include those on the perfect crystal, and the semilocal search for the defect's structures."]}}